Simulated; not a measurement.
{"material": "BaGeO₃/La₀.₅Bi₀.₅Ga₀.₇₅In₀.₂₅O₃ on BaGeO₃(001)", "family": "junctions of perovskite oxides", "design": {"substrate": "BaGeO3", "face": "001", "first": "BaGeO3", "second": "La0.5Bi0.5Ga0.75In0.25O3"}, "method": "PAW at 520 eV. Each layer is relaxed in r²SCAN as a strained bulk crystal. Its band edges are those of a dielectric-dependent hybrid, which is PBE0 with its share of exact exchange set once to the inverse of the layer's electronic permittivity in r²SCAN. r²SCAN adds the shifts from a finer k-mesh and from spin–orbit coupling. The potentials at the atoms of an r²SCAN superlattice line up the two layers, whose middles are held while the interfaces relax, and the barriers are the mean of its two interfaces'.", "check_against_measurements": {"summary": "The barrier for holes was compared with five measured junctions (Schafranek et al., 2011; Treske et al., 2015; Baniecki et al., 2017; Kim et al., 2019; Hoffmann et al., 2026), which are too few for a verdict. Two of the five are photoemission values that their authors think 0.3 and 0.4 eV too small, and two more junctions were left out since laboratories disagree. Its mean error was 0.58 eV in a value, more than the measured values' mean size of 0.34 eV, and 0.43 eV in a change between two junctions, which beats predicting no change (0.73 eV) only through one of the five. Two barriers calculated as 1.1 eV were measured as 0.16 and 0.30 eV, and one calculated as −0.54 eV as 0.15 eV. HSE06, which hadn't been chosen beforehand, did better on the same five, with 0.37 eV in a value and 0.16 eV in a change. The barrier for electrons did worse than predicting no change, with a mean error of 1.2 eV on six junctions, whose values were derived from valence offsets and gaps, or from tunnelling fits that their authors call underestimates (Kim et al., 2017 and 2019; Cho et al., 2021). Alloys and the gaps are unchecked.", "properties": {"barrier for holes": {"bar": "missed, with too few cases, an error in a change of 0.43 eV, against a bar of 0.35 and 0.73 for predicting no change, and an error in a value of 0.58 eV, against a bar of 0.17", "least_change_taken_as_resolved": "0.75 eV"}}, "failed": {"barrier for electrons": "an error in a change of 0.83 eV, against a bar of 0.13 and 0.27 for predicting no change"}}, "no_result": "A layer has next to no gap in r²SCAN, so it has no permittivity to set the hybrid by.", "run_times": ["r²SCAN relaxation of a strained layer in the DFT code, 4 runs (20 atoms): 23 to 362 s each on 16 vCPUs (AMD EPYC, Intel Xeon).", "a step, with no result: 7 s on 16 vCPUs (AMD EPYC)."]}